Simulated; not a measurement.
{"formula": "Rb2Hg3Te4", "space_group": "Pbcn", "property": "refractive index and optical absorption", "method": {"name": "r²SCAN+rVV10 by independent particles, moved to HSE06's gap, without excitons, local fields, phonons or spin–orbit coupling", "program": "dft", "known_error": "In our tests on 54 crystals with direct gaps over 1.2 eV, it missed the refractive index measured below the gap by 3% on average, while Abbe numbers were about a quarter too high, and absorption near the edge was often only half the measured."}, "notes": ["If p, d or f levels of Hg and Te form a band edge, spin–orbit coupling mixes them, which can shrink the spread between polarisations.", "The onsets share the error of HSE06's gap. In our tests on 150 semiconductors to which it gave 1 to 4 eV, HSE06 missed the measured gap by 0.3 eV on average, and was up to about 1 eV too narrow in ionic ones.", "The remaining notes are on the crystal's structure and ground state.", "The gap in r²SCAN+rVV10 is typically 20 to 30% too narrow, by our tests.", "With spin–orbit coupling a gap in r²SCAN+rVV10 is usually too narrow, so it needn't be nearer the real one than the gap without."], "caution": "Some of these results are doubtful; see the notes after them.", "values": {"refractive_index_at_long_wavelengths": 2.77, "electronic_permittivity": 7.69, "refractive_index_at_589_nm": 3.46, "refractive_index_at_589_nm_by_polarisation": {"along a": 3.24, "along b": 3.65, "along c": 3.47}, "birefringence_at_long_wavelengths": 0.275, "birefringence_at_589_nm": 0.404, "abbe_number": null, "onset_of_direct_absorption_at_1_per_μm_eV": 1.95, "onset_above_band_gap_eV": 0.09, "onset_of_direct_absorption_at_10_per_μm_eV": 2.32, "direct_absorption_at_589_nm_per_μm": 2.4, "efficiency_of_an_ideal_solar_cell_0.5_μm_thick_by_direct_absorption_percent": 22.7}, "structure": {"cell": {"a": 12.15, "b": 7.313, "c": 14.435}, "sites": [["Rb", "8d", 0.1341, 0.1581, 0.0444], ["Hg", "4c", 0, 0.3958, 0.25], ["Hg", "8d", 0.1548, 0.1598, 0.7519], ["Te", "8d", 0.0762, 0.3602, 0.6085], ["Te", "8d", 0.1554, 0.1652, 0.3439]], "relaxed_in": "r²SCAN+rVV10", "starting_structure": "a calculated one from the Materials Project"}, "ground_state": {"method": "r²SCAN+rVV10", "program": "dft", "energy_above_hull_meV_per_atom": 0, "magnetic_order": "none"}, "notes_on_the_results": {"notes": ["Every transition is moved up by 0.35 eV, which makes the least direct gap 1.87 eV, as in HSE06. That is also its band gap.", "The transition across r²SCAN+rVV10's least direct gap, at Γ, is allowed: its Kane energy 2|p|²/m is 3.17 eV, as a mean over polarisations (0.00 along a, 0.00 along b and 9.5 along c). Another strong transition lies only 0.07 eV higher, and isn't counted.", "Some polarisation reaches 1 per μm at 1.89 eV, and at 2.11 eV all of them do, a spread of 0.22 eV. By axis, it is first reached at 1.97 eV along a, 2.11 eV along b and 1.89 eV along c.", "Up to 9 eV, the mean ε₂, smoothed by 0.1 eV, has a peak of 12 at 3.4 eV.", "Light of 589 nm lies above the direct gap, so the index there is the real part of a complex one, which we haven't tested and which can change fast with the wavelength. The mean index rises by 0.1469 from 656 to 486 nm, for an Abbe number of 16.8, which doesn't count, since the crystal absorbs at or near those wavelengths.", "Sunlight (AM1.5G) offers 17.8 mA/cm² above the band gap of 1.87 eV, of which a film 500 nm thick on a mirror, with no reflection at its front, absorbs 15.8. With only the radiative loss of a perfect absorber with that gap, a film's efficiency would be 22.7%.", "Spin–orbit coupling, which is left out, narrows the least direct gap by 0.20 eV, and may move the onsets by as much. The absorption at 589 nm could then be much stronger.", "The remaining notes are on the crystal's structure and ground state.", "The ground state's band edges weren't searched for again with spin–orbit coupling, so its gap with that may be too wide."]}, "run_times": {"this_property": ["HSE06 single point with band energies (36 atoms, 4 k-points, bands at 7 k-points): 2.0 min on 32 vCPUs (AMD EPYC).", "r²SCAN+rVV10 single point with independent-particle optics (36 atoms, 16 k-points, 8-point k-mesh for the optics, 501 bands, k·p interpolation between the k-points): 3.4 min on 16 vCPUs (Intel Xeon).", "r²SCAN+rVV10 single point with independent-particle optics (36 atoms, 16 k-points, 1 k-point for the optics, 73 empty bands): 50 s on 16 vCPUs (Intel Xeon).", "Together these used 2.2 vCPU-hours."]}}